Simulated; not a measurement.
{"formula": "CaTe", "space_group": "Fm-3m", "property": "orbital make-up of the electronic states", "method": {"name": "r²SCAN+rVV10, with Löwdin's projections of the states", "program": "our DFT code", "known_error": "In our tests on 61 crystals, our DFT code and VASP agreed within 0.05 eV on a centre and 1 point on a share nine times in ten, but another choice of orbitals often changes a share by 10 to 60% of itself, and typically moves a centre by 0.1 eV, or by 0.3 for an early metal's d and 0.7 for a metal's p."}, "notes": ["Our DFT code projects the states on free atoms' orbitals, made orthogonal by Löwdin's method, and our own script averages over energy, so counts and shares are approximate.", "A shell's centre is the mean energy of the middle 80% of its filled states, over all its element's atoms, and its marks are the means around their 10% and 90% points. Its count includes its share of the bonds, so a formally empty shell has one too.", "Energies are from the valence-band top, and states are counted down to −17 eV. A shell may have gaps between its marks, so its centre is a mean and needn't be a level. Weight in a distant band can pull a mark far out, and the centre too.", "The shares of the highest filled and the lowest empty state are means over any states that are degenerate with them. Those within 0.3 eV can differ, since a flatter band nearby can outweigh that state.", "The rest of the states lies in shells that aren't named, such as most elements' outer s, or in no orbital, as between the atoms. Most metals' empty p shells aren't projected on, so their neighbours' counts and shares take in part of that weight.", "The empty d shell of Ca is projected on for the shares, and not for the counts.", "The d shell of Ca is wide enough to take in part of the neighbours' states, so its weight in the filled states can be too high.", "These states are calculated without spin–orbit coupling, which would split Te 5p.", "The remaining notes are on the crystal's structure and ground state.", "The gap in r²SCAN+rVV10 is typically 20 to 30% too narrow, by our tests.", "With spin–orbit coupling a gap in r²SCAN+rVV10 is usually too narrow, so it needn't be nearer the real one than the gap without."], "caution": "The crystal's structure or ground state is in some doubt; see the notes after the results.", "values": {"filled_shells": {"Te 5s": {"electrons_per_atom": 1.8, "centre_eV": -10.1, "lower_mark_eV": -10.4, "upper_mark_eV": -10.0}, "Te 5p": {"electrons_per_atom": 5.4, "centre_eV": -1.66, "lower_mark_eV": -2.8, "upper_mark_eV": -0.8}}, "shares_within_0.3_eV_of_the_valence_band_top_percent": {"Te 5p": 94, "Ca 3d": 5, "the rest": 1}, "shares_within_0.3_eV_of_the_conduction_band_bottom_percent": {"Ca 3d": 90, "Te 5p": 2, "the rest": 8}, "shares_of_the_highest_filled_state_percent": {"Te 5p": 99, "the rest": 1}, "shares_of_the_lowest_empty_state_percent": {"Ca 3d": 92, "the rest": 8}}, "structure": {"cell": {"a": 6.348}, "sites": [["Ca", "4a", 0, 0, 0], ["Te", "4b", 0.5, 0.5, 0.5]], "relaxed_in": "r²SCAN+rVV10", "starting_structure": "a measured one from the Crystallography Open Database"}, "ground_state": {"method": "r²SCAN+rVV10", "program": "our DFT code", "energy_above_hull_meV_per_atom": 0, "magnetic_order": "none"}, "notes_on_the_results": {"notes": ["The remaining notes are on the crystal's structure and ground state.", "Learned potentials relaxed some other structures of this formula and put them higher, and DFT didn't calculate them, so one may still be lower."]}, "run_times": {"this_property": ["Our DFT code, r²SCAN+rVV10 single point with density of states, 2 runs (2 atoms, 7×7×7 k-mesh, 15×15×15 k-mesh for the density of states): 3 to 4 s each on 4 vCPUs (AMD EPYC).", "Of these, the runs added for the analysis of the shells used 16 vCPU-seconds.", "Of these, the runs added for the analysis of the band edges used 12 vCPU-seconds."]}}